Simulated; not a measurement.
{"formula": "CsMnTc2O8", "space_group": "C2/m", "property": "magnetocrystalline anisotropy and orbital moments", "method": {"name": "r²SCAN with spin–orbit coupling, by second variation with a local stand-in for r²SCAN's exchange–correlation kernel in the spins' response", "program": "dft", "known_error": "On 20 ferromagnetic metals in our tests, given their measured structures and orders, it had the measured easy direction for 15 and the anisotropy constant within a factor of two for 10, but another order can reverse its sign."}, "notes": ["These values belong to the calculated collinear order, which may well not be the real one, and another order would have others.", "The finest k-mesh has 1,536 points, with 129 empty bands and a smearing of 0.1 eV.", "The remaining notes are on the crystal's structure and ground state.", "Without a U, r²SCAN can turn an insulating oxide or halide with moments into a metal.", "r²SCAN can give a metal moments that are too large, or that the real one lacks, and can choose the wrong order."], "caution": "The crystal's structure or ground state is in some doubt; see the notes after the results.", "values": {"anisotropy_constant_MJ_per_m3": null}, "structure": {"cell": {"a": 9.093, "b": 5.836, "c": 8.564, "beta": 96.68}, "sites": [["Cs", "2a", 0, 0, 0], ["Mn", "2c", 0, 0, 0.5], ["Tc", "4i", 0.3776, 0, 0.6965], ["O", "4i", 0.2237, 0, 0.5548], ["O", "4i", 0.3215, 0, 0.8818], ["O", "8j", 0.0177, 0.2535, 0.3291]], "relaxed_in": "r²SCAN", "starting_structure": "a calculated one from the Alexandria database"}, "ground_state": {"method": "r²SCAN", "program": "dft", "energy_above_hull_meV_per_atom": 101, "magnetic_order": "ferromagnetic", "kind_of_order_is_decided_in_this_method": false}, "notes_on_the_results": {"notes": ["None of the figures below is given as a value, since it is an oxide or a halide that comes out as a metal, which is often false and then spoils the anisotropy.", "Spin–orbit coupling is added to the collinear state by second variation. In r²SCAN the spin moments within atomic spheres are Mn 3.85, Tc −0.11 μB. The net spin moment gives μ₀M = 0.21 T.", "The easiest direction comes out as [−0.61 0 1]. Spins along [403] cost 0.314 meV per magnetic atom more, and along b, the hardest, 0.510. The barrier between the first two is K = 0.223 MJ/m³, to within about 0.020 from the k-points and their smearing.", "Orbital moments within atomic spheres, in second variation, with the spins along [−0.61 0 1] and then along [403], and positive where parallel to the atom's spin: Mn 0.010 and 0.002; Tc −0.018 and −0.013 μB.", "The remaining notes are on the crystal's structure and ground state.", "The magnetic order is undecided, since the lowest states are too close to rank with confidence.", "The ground state's Fermi level lies about 0.3 eV above a gap of about 0.7 eV, with 1 electron between them for every 12 atoms."]}, "run_times": {"this_property": ["r²SCAN single point with force-theorem magnetic anisotropy, 2 runs (12 atoms, 192 k-points, spin-polarised): 75 s and 4.3 min (1,536-point k-mesh for the non-self-consistent bands) on 16 vCPUs (Intel Xeon).", "pymatgen, Ewald sums of magnetic dipoles: 1 s on 4 vCPUs (AMD EPYC).", "Together these used 89 vCPU-minutes."]}}